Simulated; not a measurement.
{"formula": "C26H20MnN10O4S2", "space_group": "P-1", "property": "band gap", "method": {"name": "HSE06, without phonons or spin–orbit coupling", "program": "dft", "known_error": "In our tests on eight chalcogenides of divalent manganese, HSE06 missed the measured gap by 0.3 eV on average, and was about 1 eV too narrow in the one oxide."}, "notes": ["The least direct gap is taken within one spin.", "Coordinates of k are in the reciprocal axes of the conventional cell.", "The remaining notes are on the crystal's structure and ground state.", "r²SCAN+rVV10 can choose the wrong magnetic order, or give one to a crystal that really has none."], "caution": "The crystal's structure or ground state is in some doubt; see the notes after the results.", "values": {"band_gap_eV": 2.08, "gap_type": "indirect", "valence_top_at": "zone-boundary point k = (−0.5, 0.5, 0.5)", "conduction_bottom_at": "zone-boundary point k = (0, 0.5, 0)", "least_direct_gap_eV": 2.13, "least_direct_gap_at": "zone-boundary point k = (0, 0.5, 0)"}, "structure": {"cell": {"a": 7.429, "b": 8.452, "c": 11.327, "alpha": 94.24, "beta": 109.17, "gamma": 94.61}, "sites": [["Mn", "1a", 0, 0, 0], ["C", "2i", 0.1264, 0.8431, 0.7769], ["C", "2i", 0.1071, 0.8244, 0.2574], ["C", "2i", 0.1326, 0.6698, 0.0897], ["C", "2i", 0.1628, 0.7059, 0.3358], ["C", "2i", 0.1869, 0.544, 0.16], ["C", "2i", 0.2031, 0.5622, 0.2866], ["C", "2i", 0.2666, 0.437, 0.3658], ["C", "2i", 0.3161, 0.4209, 0.7359], ["C", "2i", 0.3355, 0.3191, 0.5314], ["C", "2i", 0.3394, 0.3985, 0.8595], ["C", "2i", 0.3558, 0.2989, 0.6609], ["C", "2i", 0.4186, 0.1609, 0.7138], ["C", "2i", 0.438, 0.151, 0.8392], ["O", "2i", 0.2814, 0.1435, 0.0966], ["O", "2i", 0.2722, 0.4562, 0.4863], ["N", "2i", 0.116, 0.88, 0.8769], ["N", "2i", 0.0916, 0.8076, 0.136], ["N", "2i", 0.3273, 0.3024, 0.3399], ["N", "2i", 0.372, 0.2257, 0.4471], ["N", "2i", 0.3987, 0.2665, 0.9114], ["H", "2i", 0.0748, 0.9371, 0.2936], ["H", "2i", 0.1226, 0.6633, -0.0082], ["H", "2i", 0.1774, 0.7265, 0.4338], ["H", "2i", 0.2174, 0.4347, 0.1178], ["H", "2i", 0.316, 0.2013, 0.1805], ["H", "2i", 0.2683, 0.5309, 0.6992], ["H", "2i", 0.3447, 0.2, 0.0447], ["H", "2i", 0.3103, 0.4915, 0.9201], ["H", "2i", 0.4518, 0.0639, 0.6593], ["H", "2i", 0.4887, 0.0461, 0.8834], ["S", "2i", 0.1398, 0.7975, 0.6395]], "relaxed_in": "r²SCAN+rVV10", "starting_structure": "a measured one from the Crystallography Open Database"}, "ground_state": {"method": "r²SCAN+rVV10", "program": "dft", "energy_above_hull_meV_per_atom": 257, "band_gap_eV": 0.63, "magnetic_order": "ferromagnetic", "kind_of_order_is_decided_in_this_method": false}, "notes_on_the_results": {"notes": ["Both edges belong to the majority spin.", "The remaining notes are on the crystal's structure and ground state.", "Its volume ends 8% smaller and its cell's a ends 7% shorter than in the measured structure from which it began. The calculation leaves out thermal and zero-point expansion.", "The magnetic order is undecided, since the lowest states are too close to rank with confidence. The spins lie 7.4 Å or more apart and hardly couple, so they would be paramagnetic at all but the lowest temperatures."]}, "run_times": {"this_property": ["HSE06 single point with band energies (63 atoms, 12 k-points, bands at 6 k-points, spin-polarised): 70 s on 32 vCPUs (Intel Xeon)."]}}